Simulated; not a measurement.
{"formula": "Ba2Bi2CuZnF14", "space_group": "C2/c", "property": "relaxed structure and formation energy", "method": {"name": "r²SCAN+U (U = 3 eV on Cu)", "program": "dft", "known_error": "On oxides, oxysalts and halides of mono- and divalent Cu in our tests, each left out of the fit of its elements' energies, it missed measured formation enthalpies by 0.02 eV per atom on average. Its competing phases and elements may have used any of our builds. Put on one zero, their energies agreed within 0.13 meV per atom in nine of ten, but about one magnetic run in fifty ended in another state."}, "notes": ["A learned potential took the relaxation's first steps, and DFT finished it. No distortion of lower symmetry was looked for, except any that an order of spins or orbitals brings, so the crystal may be unstable against one.", "The values with spin–orbit coupling rest on a further run, with no atom moved and the spins started along c. All the others leave it out. In our tests on four compounds of Pb, formation energies lay 0.12 eV per atom below measured enthalpies on average without the coupling, and 0.03 below with it.", "The hull is built from a list of measured and predicted phases of these elements, in the same method. Most of those were relaxed by a learned potential and then loosely by DFT, which in a few left the potential's cell as it was.", "The energies of the metals with a U, and of O₂, F₂ and Cl₂, each have a shift that is fitted to measured formation enthalpies.", "A label such as F1 counts that element's sites, in the structure's order.", "Our list of phases has no other structure of this formula, so none was compared.", "The relaxed crystal is itself among the listed phases, one from the Materials Project.", "In our tests on five chlorides and bromides, the gap in r²SCAN with a U was up to 1.5 eV too narrow. We have tested no fluoride, whose gap may be several eV too narrow.", "r²SCAN+U can choose the wrong magnetic order, or give one to a crystal that really has none.", "Where Cu is beyond divalent, the gap and the moments can be false: r²SCAN with a U gave both to LaCuO₃, whose films are paramagnetic metals (Wang et al., arXiv:2504.07369, 2025)."], "caution": "Some of these results are doubtful; see the notes after them.", "values": {"formation_energy_eV_per_atom": -2.961, "energy_above_hull_meV_per_atom": 51, "band_gap_eV": 3.13, "gap_is_direct": false, "least_direct_gap_eV": 3.17, "density_g_per_cm3": 5.93, "volume_Å3_per_atom": 15.22, "magnetic_order": "ferromagnetic", "kind_of_order_is_decided_in_this_method": false, "net_moment_μB_per_formula_unit": 1.0, "formation_energy_with_spin_orbit_eV_per_atom": -2.903, "band_gap_with_spin_orbit_eV": 3.11, "dimensions_of_bonding": 3, "is_polar": false, "nearest_neighbours_Å": {"Cu–F": 1.91, "Zn–F": 1.92, "Bi–F": 2.21, "Ba–F": 2.65}, "neighbours": {"Ba": "10 F (9 at 2.65 to 2.89 and 1 at 3.51 Å) [1 more F at 3.79 Å]", "Bi": "7 F at 2.21 to 2.55 Å", "Cu": "6 F (2 at 1.91, 2 at 1.95 and 2 at 2.36 Å) [CuF₆ octahedron, uneven bonds, angles 85 to 95°]", "Zn": "6 F (2 at 1.92, 2 at 1.93 and 2 at 2.68 Å) [2 more F at 2.97 Å]", "F1 and F4": "1 Zn at 1.92 to 1.93 Å, 1 Bi at 2.30 to 2.40 Å (Zn–F–Bi 119 to 120°) and 1 Ba at 2.73 Å", "F2": "1 Cu at 1.91 Å, 1 Bi at 2.55 Å, 1 Ba at 2.65 Å and 1 Zn at 2.68 Å", "F3": "1 Cu at 1.95 Å, 1 Bi at 2.41 Å (Cu–F–Bi 102°) and 1 Ba at 2.86 Å", "F5": "1 Bi at 2.21 Å, 1 Cu at 2.36 Å (Bi–F–Cu 109°) and 2 Ba at 2.84 and 3.51 Å", "F6 and F7": "1 Bi at 2.21 to 2.22 Å and 2 Ba at 2.65 to 2.89 Å"}, "shortest_distances_of_other_pairs_Å": {"Bi–Cu": 3.4, "Bi–Zn": 3.66, "Ba–Bi": 3.85}, "lowest_mixture_of_other_formulas": [{"formula": "Ba4Bi3F17", "space_group": "P1", "share_of_atoms": 0.514, "formation_energy_eV_per_atom": -3.461, "structure_is_from": "the Materials Project"}, {"formula": "Ba2Zn7F18", "space_group": "P-1", "share_of_atoms": 0.193, "formation_energy_eV_per_atom": -2.982, "structure_is_from": "the Materials Project"}, {"formula": "CuF2", "space_group": "P2_1/c", "share_of_atoms": 0.15, "formation_energy_eV_per_atom": -1.878, "structure_is_from": "the Materials Project"}, {"formula": "BiF3", "space_group": "Pnma", "share_of_atoms": 0.143, "formation_energy_eV_per_atom": -2.628, "structure_is_from": "the Materials Project"}], "energy_above_that_mixture_meV_per_atom": 51}, "structure": {"cell": {"a": 14.366, "b": 5.13, "c": 16.524, "beta": 88.41}, "sites": [["Ba", "8f", 0.1832, 0.4205, 0.1324], ["Bi", "8f", 0.1058, 0.4578, 0.3801], ["Cu", "4a", 0, 0, 0], ["Zn", "4e", 0, 0.9469, 0.25], ["F", "8f", 0.0202, 0.3309, 0.6725], ["F", "8f", 0.0319, 0.146, 0.1021], ["F", "8f", 0.0729, 0.3147, 0.5168], ["F", "8f", 0.1036, 0.177, 0.2636], ["F", "8f", 0.1381, 0.1691, 0.9399], ["F", "8f", 0.1776, 0.3294, 0.7801], ["F", "8f", 0.2447, 0.1045, 0.5969]], "relaxed_in": "r²SCAN+U (U = 3 eV on Cu)", "before_relaxation": {"source": "a calculated one from the Materials Project", "space_group": "C2/c", "cell": {"a": 14.582, "b": 5.371, "c": 16.183, "beta": 90.06}, "sites": [["Ba", "8f", 0.1811, 0.4023, 0.1261], ["Bi", "8f", 0.1083, 0.449, 0.3771], ["Cu", "4a", 0, 0, 0], ["Zn", "4e", 0, 0.9384, 0.25], ["F", "8f", 0.0216, 0.3423, 0.6728], ["F", "8f", 0.0243, 0.1341, 0.1068], ["F", "8f", 0.0766, 0.2961, 0.5142], ["F", "8f", 0.105, 0.1673, 0.2625], ["F", "8f", 0.1467, 0.2203, 0.9539], ["F", "8f", 0.1792, 0.3278, 0.7806], ["F", "8f", 0.2463, 0.1465, 0.5983]]}}, "notes_on_the_results": {"notes": ["The lowest orders that were compared lie within 1 meV per magnetic atom of each other, so in this method the crystal would order only below about 10 K, if at all, unless other pairs of spins couple more strongly.", "Through its 10 F, Ba shares a face with 1 Bi, edges with 1 Ba, 3 Bi, 1 Cu and 1 Zn, and corners with 4 Ba, 1 Bi, 2 Cu and 1 Zn. Through its 7 F, Bi shares a face with 1 Ba, edges with 3 Ba, 1 Cu and 1 Zn, and corners with 1 Ba, 1 Cu and 1 Zn. Through its 6 F, Cu shares edges with 2 Ba and 2 Bi, and corners with 4 Ba, 2 Bi and 2 Zn. Through its 6 F, Zn shares edges with 2 Ba and 2 Bi, and corners with 2 Ba, 2 Bi and 2 Cu.", "The formation energy is relative to bcc Ba, rhombohedral Bi, Cu's fitted energy, hcp Zn and F₂'s fitted energy.", "The magnetic order is undecided, since the lowest states are too close to rank with confidence.", "Occupations of the d shells' natural orbitals, out of 1 for each spin, with U = 3 eV on Cu: Cu, majority 1.00 × 2, 0.99 × 3 and minority 1.00 × 3, 0.99, 0.21.", "The electrons with a U may settle in several states, and this is the lowest that a search found in this cell.", "The band gap is indirect, from the zone-boundary point k = (0.5, 0.5, 0) to the zone-boundary point k = (1, 0, 0). Both edges of the gap belong to the minority spin. The least direct gap within one spin lies at the zone-boundary point k = (1, 0, 0). Here k is in the reciprocal axes of the conventional cell."]}, "run_times": {"relaxation_and_ground_state": ["The learned potential PET-MAD, first guess at the structure, which DFT may not use (40 atoms): 23 s on 4 vCPUs (AMD EPYC).", "r²SCAN+U single point, 22 runs: from 11 s (40 atoms, 25 k-points, light settings) to 85 s (160 atoms, 6 k-points, spin-polarised, light settings) on 16 vCPUs (AMD EPYC), summing to 12 min.", "r²SCAN+U search for the lowest filling of the orbitals, 2 runs (40 atoms, 5 k-points, spin-polarised, light settings): 56 s to 3.4 min each on 4 vCPUs (AMD EPYC).", "r²SCAN+U relaxation (40 atoms, 24 k-points, spin-polarised, 7 steps): 58 s on 16 vCPUs (AMD EPYC).", "r²SCAN+U single point with band energies, 3 runs (40 atoms, spin-polarised): from 27 s (15 k-points, bands at 13 k-points) to 97 s (80 k-points, bands at 36 k-points) on 16 vCPUs (AMD EPYC), summing to 3.3 min.", "r²SCAN+U+SOC single point with band energies (40 atoms, 15 k-points, bands at 13 k-points): 78 s on 16 vCPUs (AMD EPYC).", "Together these used 5.1 vCPU-hours."]}}